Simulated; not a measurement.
{"formula": "C5H4N2O5Pb", "space_group": "P2_1/c", "property": "spin–orbit splittings at the band edges", "method": {"name": "r²SCAN with spin–orbit coupling", "program": "dft", "known_error": "In our tests on 11 semiconductors with no atom heavier than tellurium, r²SCAN's split-off energies were typically 5% under the measured ones (in Carrier and Wei, arXiv:cond-mat/0403409), while its gaps are usually too narrow, and its spin splittings have had only one test against measurement (Sakano et al., arXiv:1205.3005)."}, "notes": ["The bands, and so the gap, were made self-consistent with spin–orbit coupling, with no atom moved.", "The crystal has an inversion, which with time reversal keeps every level twofold, so no band's spins are split.", "Coordinates of k are in the reciprocal axes of the conventional cell.", "The remaining notes are on the crystal's structure and ground state.", "Another structure of this formula may hold other molecules, as an isomer does, and then isn't a form of the same compound.", "The gap in r²SCAN+rVV10 is typically 20 to 30% too narrow, by our tests."], "structure": {"cell": {"a": 6.99, "b": 16.444, "c": 6.324, "beta": 111.05}, "sites": [["Pb", "4e", 0.2238, 0.0694, 0.4686], ["C", "4e", 0.0791, 0.7486, 0.7792], ["C", "4e", 0.2373, 0.6126, 0.8464], ["C", "4e", 0.2535, 0.6299, 0.3346], ["C", "4e", 0.2556, 0.7013, 0.8458], ["C", "4e", 0.449, 0.7424, 0.9114], ["O", "4e", 0.0601, 0.5808, 0.7923], ["O", "4e", 0.2447, 0.0717, 0.0917], ["O", "4e", 0.2595, 0.5542, 0.3297], ["O", "4e", 0.3754, 0.2127, 0.526], ["O", "4e", 0.3946, 0.5674, 0.9037], ["N", "4e", 0.0723, 0.6707, 0.2719], ["N", "4e", 0.4324, 0.6738, 0.4019], ["H", "4e", 0.0693, 0.2188, 0.7739], ["H", "4e", 0.1151, 0.0824, 0.9623], ["H", "4e", 0.2867, 0.019, 0.0495], ["H", "4e", 0.4357, 0.1409, 0.072]], "relaxed_in": "r²SCAN+rVV10", "starting_structure": "a measured one from the Crystallography Open Database"}, "values": {"r²SCAN_gap_without_the_coupling_eV": 3.05, "r²SCAN_gap_with_the_coupling_eV": 3.02, "valence_top_at": "near k = (0.5, 0, −0.17)", "conduction_bottom_at": "zone-boundary point k = (0.5, 0, 0)", "valence_spin_splitting_meV": 0, "valence_spin_splitting_coefficient_α_eV_Å": 0, "conduction_spin_splitting_meV": 0, "conduction_spin_splitting_coefficient_α_eV_Å": 0}, "ground_state": {"method": "r²SCAN+rVV10", "program": "dft", "energy_above_hull_meV_per_atom": 95, "magnetic_order": "none"}, "notes_on_the_results": {"notes": ["Without the coupling, neither edge is a threefold level that lies clear of the other bands, so no split-off energy is given.", "The remaining notes are on the crystal's structure and ground state.", "Another structure of this formula, a measured one (COD 2015677) in space group P2_1/c too but with its atoms arranged differently, lies 26 meV per atom above the crystal."]}, "run_times": {"this_property": ["r²SCAN single point, 2 runs (68 atoms): 7 s (16 k-points) and 16 s (60 k-points) on 16 vCPUs (AMD EPYC).", "r²SCAN single point with band energies, 2 runs (68 atoms, 16 k-points): 11 s (bands at 24 k-points) and 28 s (bands at 58 k-points) on 16 vCPUs (AMD EPYC).", "r²SCAN+SOC single point with band energies (68 atoms, 16 k-points, with a search for the band edges over many further k-points): 31 s on 16 vCPUs (AMD EPYC).", "Together these used 25 vCPU-minutes."]}}